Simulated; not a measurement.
{"formula": "AgAuSn2Te4", "space_group": "P2/m", "property": "Mössbauer parameters", "of": {"nucleus": "119Sn"}, "method": {"name": "r²SCAN+rVV10", "program": "dft", "known_error": "In our tests its isomer shifts missed 27 measured ones by 0.12 mm/s on average, and its splittings were typically a quarter off, and too large for tin(II)."}, "notes": ["The parameters are for atoms at rest. Velocities are for the γ ray of 23.87 keV. The splitting has the sign of eQVzz, for the excited level's tabulated quadrupole moment Q of −132 mb (Stone, IAEA, INDC(NDS)-0833, 2021). A site's number counts its element's sites in the structure's order.", "The isomer shift is against CaSnO₃ or SnO₂, from the density at the nucleus by a straight line that is fitted to the measured shifts of 27 sites. How well it ranks similar crystals hasn't been tested.", "Spin–orbit coupling is left out, which can move the gradients at and beside Au, Sn and Te. In our tests it moved some heavy elements' by next to nothing, and Bi's in Bi₂Se₃ by over half."], "structure": {"cell": {"a": 7.294, "b": 4.253, "c": 7.389, "beta": 110.03}, "sites": [["Ag", "1a", 0, 0, 0], ["Au", "1f", 0, 0.5, 0.5], ["Sn", "1e", 0.5, 0.5, 0], ["Sn", "1g", 0.5, 0, 0.5], ["Te", "2m", 0.2341, 0, 0.742], ["Te", "2n", 0.2364, 0.5, 0.2465]], "relaxed_in": "r²SCAN+rVV10", "starting_structure": "a calculated one from the Alexandria database"}, "values": {"sites": {"Sn1": {"isomer_shift_mm_per_s": 2.74, "quadrupole_splitting_mm_per_s": 0.05, "Vzz_1e21_V_per_m2": -0.58, "asymmetry": 0.04, "Vzz_axis": "at 55° to its shortest bond (to Te)"}, "Sn2": {"isomer_shift_mm_per_s": 2.79, "quadrupole_splitting_mm_per_s": -0.08, "Vzz_1e21_V_per_m2": 0.95, "asymmetry": 0.43, "Vzz_axis": "along c"}}, "mean_isomer_shift_mm_per_s": 2.76}, "ground_state": {"method": "r²SCAN+rVV10", "program": "dft", "energy_above_hull_meV_per_atom": 23, "magnetic_order": "none"}, "notes_on_the_results": {"notes": ["At Sn1, a coarser mesh of k-points changes the quadrupole splitting by 0.01 mm/s.", "At Sn2, a coarser mesh of k-points changes the quadrupole splitting by 0.01 mm/s.", "By Löwdin's projections, Sn1's valence shell holds 1.70 s and 2.17 p electrons, of which the p orbital along the axis of Vzz holds 0.73 electrons, and the two across it 0.72 each on average; Sn2's valence shell holds 1.70 s and 2.11 p electrons, of which the p orbital along the axis of Vzz holds 0.70 electrons, and the two across it 0.71 each on average. These counts move charge from anions to cations, so they compare only between sites with like neighbours, and to about 0.03 electron. In our tests an imbalance of under 0.2 electron followed the gradient poorly. In a few test crystals an s electron was worth about +3.6 mm/s of shift, and a p electron −0.4."]}, "run_times": {"this_property": ["r²SCAN+rVV10 single point with electric field gradients, 2 runs (8 atoms): 19 s (864 k-points) and 34 s (1,920 k-points) on 16 vCPUs (AMD EPYC).", "r²SCAN+rVV10 single point (8 atoms, 384 k-points): 19 s on 16 vCPUs (AMD EPYC).", "Together these used 19 vCPU-minutes."]}}